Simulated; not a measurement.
{"formula": "BaCaSn3", "space_group": "Cmcm", "property": "electric field gradients and quadrupole couplings", "method": {"name": "r²SCAN", "program": "dft", "known_error": "In our tests on 74 crystals, 83 quadrupole couplings of various elements lay typically 10% from the measured ones, and within 25% four times in five, though small ones can be far off."}, "notes": ["The gradients are for atoms at rest. Vzz is the tensor's principal value of largest size. A coupling is the size of eQVzz/h, for the isotope's tabulated quadrupole moment Q (Stone, IAEA, INDC(NDS)-0833, 2021). A site's number counts its element's sites in the structure's order.", "Spin–orbit coupling is left out, which can move the gradients at and beside Sn. In our tests it moved some heavy elements' by next to nothing, and Bi's in Bi₂Se₃ by over half."], "caution": "Some of these results are doubtful; see the notes after them.", "values": {"sites": {"Ba": {"Vzz_1e21_V_per_m2": -4.99, "asymmetry": 0.03, "Vzz_axis": "along c", "isotope": "137Ba", "quadrupole_coupling_size_MHz": 28.5, "highest_NQR_line_MHz": 14.2}, "Ca": {"Vzz_1e21_V_per_m2": 0.05, "asymmetry": 0.99, "isotope": "43Ca", "quadrupole_coupling_size_MHz": 0.045, "highest_NQR_line_MHz": 0.009}, "Sn1": {"Vzz_1e21_V_per_m2": -14.6, "asymmetry": 0.06}, "Sn2": {"Vzz_1e21_V_per_m2": 12.8, "asymmetry": 0.26}, "Sn3": {"Vzz_1e21_V_per_m2": -11.3, "asymmetry": 0.08}}}, "structure": {"cell": {"a": 4.906, "b": 30.669, "c": 4.545}, "sites": [["Ba", "4c", 0, 0.0806, 0.25], ["Ca", "4c", 0, 0.7954, 0.25], ["Sn", "4c", 0, 0.3695, 0.25], ["Sn", "4c", 0, 0.4721, 0.25], ["Sn", "4c", 0, 0.6902, 0.25]], "relaxed_in": "r²SCAN", "starting_structure": "a calculated one from the Alexandria database"}, "ground_state": {"method": "r²SCAN", "program": "dft", "energy_above_hull_meV_per_atom": 58, "magnetic_order": "none"}, "notes_on_the_results": {"notes": ["At Ca, Sn1, Sn2 and Sn3, a coarser mesh of k-points may change the gradient by up to a quarter, or by 0.04 × 10²¹ V/m² where it is small.", "Where the asymmetry is near 1, Vzz's sign and axis say little.", "The remaining notes are on the crystal's structure and ground state.", "Another structure of this formula, a measured one (COD 4308071) in space group Cmce, lies 46 meV per atom below the crystal."]}, "run_times": {"this_property": ["r²SCAN single point with electric field gradients, 2 runs (10 atoms): 27 s (630 k-points) and 30 s (1,152 k-points) on 16 vCPUs (Intel Xeon)."]}}